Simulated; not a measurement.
{"formula": "TiTaVO6", "space_group": "P4_2nm", "property": "orbital make-up of the electronic states", "method": {"name": "r²SCAN+U (U = 1.4 eV on Ti and 1 eV on V), with Löwdin's projections of the states", "program": "our DFT code", "known_error": "In our tests on eleven compounds of Cr to Ni, VASP's U, which acts on other orbitals than our DFT code's, gave the d states 1 to 9 points more of the valence edge, in one made the lowest empty state another band's, and moved the d states' centre up by up to 0.4 eV and the anion's p down by up to 0.6 in the five where those were compared, while another choice of orbitals often changes a share by 10 to 60% of itself."}, "notes": ["Our DFT code projects the states on free atoms' orbitals, made orthogonal by Löwdin's method, and our own script averages over energy, so counts and shares are approximate.", "A shell's centre is the mean energy of the middle 80% of its filled states, over all its element's atoms, and its marks are the means around their 10% and 90% points. Its count includes its share of the bonds, so a formally empty shell has one too.", "What a shell has below the lowest energy that is counted, as in the 2s bands of N, O and F, is left out, so its count can be short.", "Energies are from the valence-band top, and states are counted down to −12 eV. A shell may have gaps between its marks, so its centre is a mean and needn't be a level. Weight in a distant band can pull a mark far out, and the centre too.", "The U lowers the filled states of the shell that it acts on and raises the empty ones, so these figures depend on its size.", "The shares of the highest filled and the lowest empty state are means over any states that are degenerate with them. Those within 0.3 eV can differ, since a flatter band nearby can outweigh that state.", "The rest of the states lies in shells that aren't named, such as most elements' outer s, or in no orbital, as between the atoms. Most metals' empty p shells aren't projected on, so their neighbours' counts and shares take in part of that weight.", "These states are calculated without spin–orbit coupling, which would split Ta 5d.", "The remaining notes are on the crystal's structure and ground state.", "In our tests on oxides, the gap in r²SCAN with a U missed measured ones by 0.5 eV on average, and was about as often too wide as too narrow.", "r²SCAN+U can choose the wrong magnetic order, or give one to a crystal that really has none."], "caution": "The crystal's structure or ground state is in some doubt; see the notes after the results.", "structure": {"cell": {"a": 4.651, "c": 9.048}, "sites": [["Ti", "2a", 0, 0, 0], ["Ta", "2a", 0, 0, 0.3377], ["V", "2a", 0, 0, 0.6693], ["O", "4c", 0.1946, 0.1946, 0.1686], ["O", "4c", 0.1976, 0.1976, 0.84], ["O", "4c", 0.2012, 0.2012, 0.4989]], "relaxed_in": "r²SCAN+U (U = 1.4 eV on Ti and 1 eV on V)", "starting_structure": "a calculated one from the Alexandria database"}, "values": {"filled_shells": {"Ti 3d": {"electrons_per_atom": 1.8, "centre_eV": -4.89, "lower_mark_eV": -6.5, "upper_mark_eV": -2.7}, "Ta 5d": {"electrons_per_atom": 2.3, "centre_eV": -5.47, "lower_mark_eV": -6.6, "upper_mark_eV": -3.2}, "V 3d": {"electrons_per_atom": 3.0, "centre_eV": -2.25, "lower_mark_eV": -5.9, "upper_mark_eV": -0.1}, "O 2p": {"electrons_per_atom": 4.9, "centre_eV": -4.11, "lower_mark_eV": -6.2, "upper_mark_eV": -2.2}}, "shares_within_0.3_eV_of_the_valence_band_top_percent": {"V 3d": 73, "O 2p": 20, "Ti 3d": 3, "Ta 5d": 2, "the rest": 1}, "shares_within_0.3_eV_of_the_conduction_band_bottom_percent": {"V 3d": 61, "Ti 3d": 24, "Ta 5d": 8, "O 2p": 6, "the rest": 1}, "shares_of_the_highest_filled_state_percent": {"V 3d": 70, "O 2p": 24, "Ti 3d": 3, "Ta 5d": 2, "the rest": 1}, "shares_of_the_lowest_empty_state_percent": {"V 3d": 69, "Ti 3d": 20, "Ta 5d": 8, "O 2p": 3, "the rest": 1}}, "ground_state": {"method": "r²SCAN+U", "program": "our DFT code", "energy_above_hull_meV_per_atom": 4, "magnetic_order": "antiferromagnetic"}, "notes_on_the_results": {"notes": ["The remaining notes are on the crystal's structure and ground state.", "The electrons with a U may settle in several states, and this is the lowest that a search found in this cell."]}, "run_times": {"this_property": ["Our DFT code, r²SCAN+U single point with density of states (36 atoms, 54 k-points, 432-point k-mesh for the density of states, spin-polarised): 6.2 min on 16 vCPUs (AMD EPYC)."]}}